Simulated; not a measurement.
{"formula": "Bi2SnTe4", "space_group": "Cmcm", "property": "Mössbauer parameters", "of": {"nucleus": "119Sn"}, "method": {"name": "r²SCAN+rVV10", "program": "dft", "known_error": "In our tests its isomer shifts missed 27 measured ones by 0.12 mm/s on average, and its splittings were typically a quarter off, and too large for tin(II)."}, "notes": ["The parameters are for atoms at rest. Velocities are for the γ ray of 23.87 keV. The splitting has the sign of eQVzz, for the excited level's tabulated quadrupole moment Q of −132 mb (Stone, IAEA, INDC(NDS)-0833, 2021).", "The isomer shift is against CaSnO₃ or SnO₂, from the density at the nucleus by a straight line that is fitted to the measured shifts of 27 sites. How well it ranks similar crystals hasn't been tested.", "Spin–orbit coupling is left out, which can move the gradients at and beside Bi, Sn and Te. In our tests it moved some heavy elements' by next to nothing, and Bi's in Bi₂Se₃ by over half.", "The remaining notes are on the crystal's structure and ground state.", "Without spin–orbit coupling, the gap in r²SCAN+rVV10 of a compound of Pb, Bi or Po can be far wider than the real one, as it is in PbTe and Bi₂Te₃.", "With spin–orbit coupling a gap in r²SCAN+rVV10 is usually too narrow, so it needn't be nearer the real one than the gap without."], "values": {"sites": {"Sn": {"isomer_shift_mm_per_s": 3.5, "quadrupole_splitting_mm_per_s": -1.65, "Vzz_1e21_V_per_m2": 19.7, "asymmetry": 0.19, "Vzz_axis": "along c"}}}, "structure": {"cell": {"a": 4.387, "b": 14.582, "c": 15.125}, "sites": [["Bi", "8f", 0, 0.358, 0.0617], ["Sn", "4c", 0, 0.0899, 0.25], ["Te", "4a", 0, 0, 0], ["Te", "4c", 0, 0.4528, 0.25], ["Te", "8f", 0, 0.2762, 0.6248]], "relaxed_in": "r²SCAN+rVV10", "starting_structure": "a calculated one from the Alexandria database"}, "ground_state": {"method": "r²SCAN+rVV10", "program": "dft", "energy_above_hull_meV_per_atom": 69, "magnetic_order": "none"}, "notes_on_the_results": {"notes": ["By Löwdin's projections, Sn's valence shell holds 1.89 s and 1.89 p electrons, of which the p orbital along the axis of Vzz holds 0.52 electrons, and the two across it 0.68 each on average. These counts move charge from anions to cations, so they compare only between sites with like neighbours, and to about 0.03 electron. In our tests an imbalance of under 0.2 electron followed the gradient poorly. In a few test crystals an s electron was worth about +3.6 mm/s of shift, and a p electron −0.4.", "The remaining notes are on the crystal's structure and ground state.", "The crystal lies 69 meV per atom above another structure of this formula, one from the Materials Project in space group R-3m.", "Spin–orbit coupling takes the ground state's density of states at the Fermi level from 0.00 to 0.09 per eV per atom."]}, "run_times": {"this_property": ["r²SCAN+rVV10 single point with electric field gradients (14 atoms, 80 k-points): 34 s on 4 vCPUs (AMD EPYC).", "r²SCAN+rVV10 single point (14 atoms, 80 k-points): 45 s on 4 vCPUs (AMD EPYC).", "Together these used 5.3 vCPU-minutes."]}}